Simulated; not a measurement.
{"formula": "Ba2Rh3AgSn4", "space_group": "P-4m2", "property": "relaxed structure and formation energy", "method": {"name": "r²SCAN", "program": "dft", "known_error": "On alloys and other crystals with few anions or none in our tests, it missed measured formation enthalpies by 0.05 eV per atom and volumes by 1.5% on average. Its competing phases and elements may have used any of our builds. Put on one zero, their energies agreed within 0.13 meV per atom in nine of ten, but about one magnetic run in fifty ended in another state."}, "notes": ["A learned potential took the relaxation's first steps, and DFT finished it. No distortion of lower symmetry was looked for, except any that an order of spins or orbitals brings, so the crystal may be unstable against one.", "The values with spin–orbit coupling rest on a further run, with no atom moved. All the others leave it out.", "The hull is built from a list of measured and predicted phases of these elements, in the same method. Most of those were relaxed by a learned potential and then loosely by DFT, which in a few left the potential's cell as it was.", "In our tests the cohesive energies of 22 transition metals missed by 0.4 eV per atom on average, and a compound carries its elements' errors in proportion.", "The states at the Fermi level are averaged over about 0.1 eV.", "A label such as Rh1 counts that element's sites, in the structure's order.", "The formation energy is relative to bcc Ba, fcc Rh, fcc Ag and grey Sn.", "Our list of phases has no other structure of this formula, so none was compared.", "r²SCAN puts grey tin, the reference for Sn, about 0.1 eV per atom too far below white tin, the metal (against the real difference in Mehl et al., arXiv:2010.07168). So a metal's formation energy can be about 0.1 eV too high for each Sn atom, as our fit to measured intermetallics also finds, with a wide scatter. That changes its energy above the hull only where elemental Sn is a competing phase."], "values": {"formation_energy_eV_per_atom": -0.553, "energy_above_hull_meV_per_atom": 58, "cohesive_energy_eV_per_atom": 4.18, "band_gap_eV": 0.0, "states_at_fermi_level_per_eV_per_atom": 0.64, "unenhanced_sommerfeld_coefficient_mJ_per_K2_per_mol_of_atoms": 1.5, "density_g_per_cm3": 8.03, "volume_Å3_per_atom": 24.11, "magnetic_order": "none", "formation_energy_with_spin_orbit_eV_per_atom": -0.551, "band_gap_with_spin_orbit_eV": 0.0, "states_at_fermi_level_with_spin_orbit_per_eV_per_atom": 0.65, "dimensions_of_bonding": 3, "is_polar": false, "nearest_neighbours_Å": {"Rh–Sn": 2.67, "Ag–Sn": 2.74, "Ba–Rh": 3.54}, "neighbours": {"Ba": "6 Rh (2 at 3.54 and 4 at 3.65 Å), 2 Ag at 3.54 Å and 8 Sn (4 at 3.59 and 4 at 3.60 Å) [1 more Sn at 3.98 Å]", "Rh1": "4 Sn at 2.74 Å, 4 Ag at 3.37 Å and 4 Ba at 3.54 Å", "Rh2": "5 Sn (1 at 2.67 and 4 at 2.71 Å) and 4 Ba at 3.65 Å", "Ag": "4 Sn at 2.74 Å, 4 Rh at 3.37 Å and 4 Ba at 3.54 Å", "Sn1 and Sn2": "4 Rh at 2.71 Å, 4 Sn at 3.37 Å and 4 Ba at 3.60 Å", "Sn3": "3 Rh (1 at 2.67 and 2 at 2.74 Å), 2 Ag at 2.74 Å and 4 Ba at 3.59 Å [1 more Ba at 3.98 Å]"}, "lowest_mixture_of_other_formulas": [{"formula": "BaRh2Sn2", "space_group": "I4/mmm", "share_of_atoms": 0.5, "formation_energy_eV_per_atom": -0.663, "structure_is_by_analogy": true}, {"formula": "BaRhSn2", "space_group": "Cmcm", "share_of_atoms": 0.4, "formation_energy_eV_per_atom": -0.699, "structure_is_by_analogy": true}, {"formula": "Ag", "share_of_atoms": 0.1}], "energy_above_that_mixture_meV_per_atom": 58}, "structure": {"cell": {"a": 4.76, "c": 10.643}, "sites": [["Ba", "2g", 0, 0.5, 0.246], ["Rh", "1a", 0, 0, 0], ["Rh", "2g", 0, 0.5, 0.6211], ["Ag", "1b", 0.5, 0.5, 0], ["Sn", "1c", 0.5, 0.5, 0.5], ["Sn", "1d", 0, 0, 0.5], ["Sn", "2g", 0, 0.5, 0.8722]], "relaxed_in": "r²SCAN", "before_relaxation": {"source": "a calculated one from the Alexandria database", "space_group": "P-4m2", "cell": {"a": 4.802, "c": 10.687}, "sites": [["Ba", "2g", 0, 0.5, 0.2463], ["Rh", "1a", 0, 0, 0], ["Rh", "2g", 0, 0.5, 0.6205], ["Ag", "1b", 0.5, 0.5, 0], ["Sn", "1c", 0.5, 0.5, 0.5], ["Sn", "1d", 0, 0, 0.5], ["Sn", "2g", 0, 0.5, 0.8721]]}}, "notes_on_the_results": {"notes": ["No lower state came from starting with parallel or opposed spins."]}, "run_times": {"relaxation_and_ground_state": ["The learned potential PET-MAD, first guess at the structure, which DFT may not use (10 atoms): 17 s on 4 vCPUs (AMD EPYC).", "r²SCAN single point, 8 runs: from 12 s (10 atoms, 128 k-points, light settings) to 64 s (20 atoms, 64 k-points, spin-polarised, light settings) on 4 vCPUs (AMD EPYC), summing to 4.1 min.", "r²SCAN single point (20 atoms, 64 k-points, spin-polarised, light settings): 24 s on 16 vCPUs (AMD EPYC).", "r²SCAN relaxation, 2 runs (10 atoms): 14 s (192 k-points, 6 steps) and 20 s (384 k-points, 5 steps) on 16 vCPUs (AMD EPYC).", "r²SCAN single point with band energies (10 atoms, 192 k-points, bands at 121 k-points): 19 s on 16 vCPUs (AMD EPYC).", "r²SCAN single point with density of states (10 atoms, 72 k-points, 576-point k-mesh for the density of states): 25 s on 4 vCPUs (AMD EPYC).", "r²SCAN+SOC single point with density of states (10 atoms, 72 k-points, 576-point k-mesh for the density of states): 31 s on 16 vCPUs (AMD EPYC).", "Together these used 48 vCPU-minutes."]}}